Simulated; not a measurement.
{"fragment": "Cl", "formula": "Cl", "covered_by": "Ir*, 30 in the cell, or 19.1 a nm²", "face": "IrSi(011)", "about": "Part of a network of reactions for the thermal atomic layer deposition of IrSi on itself. The slab was cut from the crystal at rev-vdW-DF2's lattice (a = 5.556, b = 3.295, c = 6.265 Å), and is 7.4 Å thick, with its lowest 50% of atoms held and Si outermost. In rev-vdW-DF2 it had the lowest surface energy, by only 1 to 3%, of 38 endings of 9 low-index faces that aren't polar, each in its smallest cell, at chemical potentials midway between those of the film's equilibria with its two neighbouring solids. In rev-vdW-DF2's tests of this slab with Cl, CO and an adatom, a finer k-mesh than the energies' moved an energy of adsorption by up to 0.03 eV (1.6%), and more held layers by 0.07 eV (4.1%), where the percentages are of those energies' mean size.", "method": "Plane-wave PAW DFT in our DFT code. rev-vdW-DF2 made the structures and vibrations, from starts that learned potentials proposed, and r²SCAN+rVV10, optB88-vdW and RPBE are single points on those structures. optB88-vdW is close kin to rev-vdW-DF2, so their agreement shows little. RPBE has no dispersion, so it binds large fragments too weakly, to the slab and to each other. A star marks what is adsorbed. Energies are electronic, with no zero-point energy unless they say so. PET-MAD ran with D3 dispersion. The slab is Ir48Si48, with its lowest 48 atoms held, in a cell of 1.57 nm² by 25 Å, with a dipole correction. Its k-mesh is 2×2 shifted for structures and 2×2 shifted for energies, which are extrapolated from a Gaussian smearing of 0.2 eV. Each energy had a search for lower electronic states. rev-vdW-DF2's also tested for a magnet, and the other methods have spin only where it found one. In a bond or a structure the slab's atoms are marked (s) and the layer's (l), and z is from the slab's highest atom under the layer alone. Atoms count as bonded within 1.22 times the sum of their covalent radii plus 0.1 Å, and hollows of different stacking aren't told apart. Wavenumbers are with the slab held still, so by the reduced mass the stretch of a bond to one of its atoms is too low, by up to about half where that atom is much the lighter. The layer is held still too, so the stretch of a heavy atom's bond to one of its light atoms can be several times too low. The layer serves as the surface. Its atoms stay near their places in the lowest arrangement found in which all touch the slab, and none of the slab's moves by over about 1.8 Å. Each energy is taken against that layer alone. Whatever the equation names is added to the whole layer. Whether such a layer would form, or last at a process's temperature, isn't tested here.", "the_layer_alone_in_rev-vdW-DF2": {"copies_by_their_bonds": {"Ir to 1 Si": 10, "Ir to 1 Ir and 2 Si": 6, "no bond to the slab": 4, "Ir to 1 Ir": 2, "Ir to 1 Ir and 1 Si": 2, "Ir to 2 Ir and 1 Si": 2, "Ir to 4 Ir and 2 Si": 2, "Ir to 4 Ir and 3 Si": 2}, "contacts_of_bonding_length_between_copies": {"Ir–Ir": 92}}, "known_errors": ["Against 9 binding energies of H, O and small molecules on Ru, Rh and Ir, derived from measurements, the mean absolute error was 0.33 eV (29% of the mean size) in rev-vdW-DF2, 0.49 (43%) in r²SCAN+rVV10, 0.33 (29%) in optB88-vdW and 0.29 (25%) in RPBE. In rev-vdW-DF2, all of them were too strong. RPBE's error is mostly that of NH₃ and two alkanes, which it binds too weakly or not at all. In rev-vdW-DF2, 7 differences between them of over 0.2 eV (0.61 on average) were 25% off, and 100% had the right sign. So rev-vdW-DF2 missed our pass mark (0.2 eV and 25%, with differences under 50% off and 85% right in sign). Trends between faces are barely tested. No measured case had a halogen, a precursor or a large ligand, or was on Mo or a compound.", "That check is of clean faces. Among spectators only two values were checked, water's binding among O on Ru and CO's barrier to burning among O on Rh (with 0.44 of a layer, against the measured 0.5), and the mean absolute error was 0.18 eV (20% of the mean size) in rev-vdW-DF2, 0.33 (37%) in r²SCAN+rVV10, 0.18 (21%) in optB88-vdW and 0.27 (30%) in RPBE. These are too few for a pass.", "A lower arrangement may exist. A fragment that is no step's reactant has seldom had such a start.", "Of 161 random states and tops on covered faces, a search twice as long from another seed found one lower by over 0.1 eV for 29 (18%), by 1.12 eV at most, and only a higher one for 25. It found one for 1 of the 2 that had none.", "In 14 random cases with no spin in the narrower cells, VASP's r²SCAN+rVV10 gave the saddles' heights over their two ends within 0.008 eV of this program's on average (1.0% of their mean size), and 0.04 eV at worst."], "search": "The learned potential PET-MAD relaxed 32 starts. Another learned potential relaxed the lowest again, with more starts. DFT relaxed 5 of the proposed structures.", "reaction": "Cl(g) → Cl*", "its_energy_eV": {"covered": {"rev-vdW-DF2": -3.36, "r²SCAN+rVV10": -3.38, "optB88-vdW": -3.35, "RPBE": -2.84, "range": "0.54 eV, 17% of their mean size (0.03 eV without RPBE)", "signs": "agree"}, "clean": {"rev-vdW-DF2": -3.65, "r²SCAN+rVV10": -3.8, "optB88-vdW": -3.61, "RPBE": -3.3}}, "rise_from_the_clean_face_eV": {"rev-vdW-DF2": 0.28, "r²SCAN+rVV10": 0.42, "optB88-vdW": 0.25, "RPBE": 0.46, "range": "0.21 eV, 60% of their mean size (0.17 eV without RPBE)", "signs": "agree"}, "in_rev-vdW-DF2": {"bonded": "Cl to 2 Ir", "bonded_on_the_clean_face": "Cl to 1 Si", "bonds_to_the_slab_Å": {"Cl1–Ir(l)": [2.33, 2.38]}, "bader_charge_e": -0.32, "work_function_eV": {"the_layer_alone": 5.57, "with_it": 5.52}, "wavenumbers_cm-1": "72 181 270", "structure_Å": "Cl1 0.00 0.00 3.97; Ir(l) 1.56 0.89 2.41; Ir(l) -0.56 -0.98 1.93"}, "run_times": ["a search for a fragment's layers with the learned potential PET-MAD (132 atoms): 4,849 s on 16 vCPUs (AMD EPYC).", "anneals by molecular dynamics, and relaxations with a learned potential, and not DFT (126 atoms): 136 s on one shared H100.", "relaxations with a learned potential, and not DFT, 2 runs (126 to 127 atoms): 2 to 5 s each on one shared H100.", "rev-vdW-DF2 relaxation of a slab in our DFT code, 10 runs (126 to 127 atoms): 122 to 928 s each on 16 vCPUs (AMD EPYC, Intel Xeon).", "rev-vdW-DF2 single point on a slab in our DFT code, with a search for lower electronic states, 3 runs (126 to 127 atoms): 58 to 1,252 s each on 16 vCPUs (AMD EPYC, Intel Xeon).", "a search for a fragment's poses with the learned potential PET-MAD (127 atoms): 91 s on 16 vCPUs (AMD EPYC).", "r²SCAN+rVV10 single point on a slab in our DFT code, with a search for lower electronic states, 2 runs (126 to 127 atoms): 339 to 398 s each on 16 vCPUs (AMD EPYC, Intel Xeon).", "optB88-vdW single point on a slab in our DFT code, with a search for lower electronic states, 2 runs (126 to 127 atoms): 82 to 180 s each on 16 vCPUs (AMD EPYC, Intel Xeon).", "RPBE single point on a slab in our DFT code, with a search for lower electronic states, 2 runs (126 to 127 atoms): 68 to 152 s each on 16 vCPUs (AMD EPYC, Intel Xeon).", "rev-vdW-DF2 force constants of an adsorbate by finite differences in our DFT code (127 atoms): 147 s on 16 vCPUs (AMD EPYC)."]}